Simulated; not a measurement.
{"formula": "Ba2PtZrO6", "space_group": "Fm-3m", "property": "point defect", "of": {"defect": "Pt vacancy"}, "method": {"name": "r²SCAN supercell at one k-point, searched from several starting structures in PBEsol, corrected for its size, and set against HSE06's band edges", "program": "VASP 6.6.1, with our DFT code for the band edges and the permittivity, and pydefect 0.10.1 for the correction", "known_error": "This sort of defect wasn't checked systematically, but donors' levels deeper than 0.1 eV were 0.4 eV from measured ones on average, and anion vacancies' 0.6 eV, and localised holes were up to 0.8 eV too deep; formation energies were 0.5 eV off for Schottky and Frenkel pairs, nearly all in halides, and a like calculation of neutral oxygen vacancies was 0.8 eV off."}, "notes": ["At a charge of −2 or above, the vacancy's holes can bond the anions around it in many ways. So further starting structures brought those anions together, or moved one towards the empty site. The most promising new structures, if any, were also relaxed in r²SCAN, and count where it finds them clearly lower. A still lower one isn't ruled out.", "The remaining notes are on the crystal's structure and ground state.", "In our tests on compounds of Rh, Ir, Pd, Pt or Au with oxygen or a halogen, the gap in r²SCAN was typically 30 to 50% narrower than HSE06's, which may itself be too wide.", "With spin–orbit coupling a gap in r²SCAN is usually too narrow, so it needn't be nearer the real one than the gap without."], "caution": "Some of these results are doubtful; see the notes after them.", "structure": {"cell": {"a": 8.211}, "sites": [["Ba", "8c", 0.25, 0.25, 0.25], ["Pt", "4a", 0, 0, 0], ["Zr", "4b", 0.5, 0.5, 0.5], ["O", "24e", 0.2464, 0, 0]], "relaxed_in": "r²SCAN", "starting_structure": "a calculated one from the Alexandria database"}, "values": {"host_band_gap_eV": 3.31, "stable_charges": [0, -3, -4], "further_charges_may_be_stable": true, "transition_levels": [{"charges": "0/-3", "above_valence_band_eV": null, "below_conduction_band_eV": null}, {"charges": "-3/-4", "above_valence_band_eV": 0.96, "below_conduction_band_eV": 2.35, "kind": "hole localised at the defect"}], "formation_energy_with_fermi_level_at_valence_band_top_eV": {"+2": 6.5, "0": 6.46, "-1": null, "-2": null, "-3": null, "-4": null}, "formation_energy_with_fermi_level_in_mid_gap_eV": null, "growth_for_these_energies": {"favours_the_defect": "most", "chemical_potentials_from_elements_at_0_K_eV": {"Pt": -0.96}, "in_equilibrium_with": ["O₂ gas at 1000 K and 1 bar", "solid BaZrO₃ from the Materials Project", "solid Ba₅Pt₂O₉ from the Materials Project"]}, "opposite_growth": {"chemical_potentials_from_elements_at_0_K_eV": {"Pt": 0.0}, "in_equilibrium_with": ["elemental Pt"], "adds_to_formation_energy_eV": 0.96}, "unpaired_electrons": {"0": 0, "-3": null, "-4": null}}, "ground_state": {"method": "r²SCAN", "program": "our DFT code", "energy_above_hull_meV_per_atom": 0, "magnetic_order": "none"}, "notes_on_the_results": {"notes": ["Charges from +2 to −4 were calculated, in a supercell of 60 atoms whose images lie 10.1 Å apart. There, at one mean-value k-point, away from Γ, VASP relaxed 27 defect structures with PBEsol, and then, with r²SCAN, the best at each charge that the defect held. A relaxation stops, often at its first step in the second functional, once it is predicted to gain under 4 meV more in the first or 8 meV in the second, and that gain is counted. One that runs out of steps may have up to 50 meV left. The size correction (after Kumagai and Oba) uses a static permittivity of 19.7.", "Aligned by the mean electrostatic potential, HSE06's valence-band top lies 0.90 eV below r²SCAN's, and its conduction-band bottom 0.47 eV above r²SCAN's, whose gap is 1.95 eV with the supercell's settings. These values leave out spin–orbit coupling, which narrows the ground state's gap by 0.12 eV. Unless it is said below, a deep level stays put while those edges move, so its depth changes by that edge's shift.", "At the level (−3/−4) the hole is localised on a single Pt (one with 6 O neighbours). Its energy is taken from the orbital that it empties, in the distorted cell with that orbital filled, since r²SCAN would spread it out, and moves with the valence-band top from r²SCAN to HSE06. In our tests holes that spread this far over their neighbours came out 0.2 to 0.3 eV too deep in a cell of the usual size. It isn't known whether the defect can turn positive.", "At a charge of −4, its 6 nearest O (at first 2.02 Å away) move about 0.2 Å outwards. At a charge of 0, one O atom nearby moves 1.7 Å towards the site, and then has 2 O at 1.48 Å. At a charge of −3 the defect has the localised hole. 41% of its orbital is on one Pt, with 27% in all on three O nearby. The Pt's 6 bonds to O, of 1.99 to 2.02 Å, shorten by between 0.00 and 0.06 Å.", "At a charge of +2 it or the atoms near it can rearrange, but the best such structure that was found misses being stable by 0.03 eV where it comes nearest: one O atom nearby moves 2.4 Å, into the empty site, and then has 3 O at 1.44 to 1.55 Å.", "Where this defect's charge is +2, an atom has left its site, or a carrier lies some way off, so the defect has no clear centre. The size correction's point charge is then put at whichever of several places, among the defect's parts, makes the correction largest. One point charge describes so extended a defect only roughly, so that energy and its levels are less sure.", "With the Fermi level at the conduction-band bottom, Zr on Pt's site and a distant vacancy of Zr together cost 2.0 eV less, so there this vacancy may turn into such a pair. By this method a hole also traps itself in the perfect crystal, by perhaps 0.27 eV, so no more than the rest of its depth binds it to the defect.", "O₂ is taken as no richer than at 1000 K and 1 bar, and all else is at 0 K. With the Fermi level near enough to the conduction-band bottom its energy is below zero, so it would form until it had pushed the Fermi level back.", "The size correction reaches 2.6 eV, so the energy at a charge of −4 is less sure. Only the nearest neighbours are listed, so longer bonds may be left out. In such a compound of Pt, HSE06's gap may be too wide as well as too narrow, and the levels' depths err with it. The edges' error also passes into the formation energies of charged states, and of those with a shallow or localised carrier.", "Separate calculations, on this crystal or similar ones, suggest that, at a charge of −1, −2, −3 or −4, the vacancy may have a lower structure than this search found, in which an atom of another element has left its own site for the empty one. So the values that this is estimated to change most aren't given, and others may be off by some tenths of an eV. The other values and notes are for the structures that were found, which may persist behind a barrier that wasn't calculated.", "At one or more charges, the potentials at the distant atoms, on which the correction for the supercell's size is aligned, disagree among themselves. So that correction is unusually uncertain there, and the values that it's likeliest to spoil aren't given."]}, "run_times": {"this_property": ["Our DFT code, HSE06 single point (10 atoms, 4×4×4 k-mesh): 10 s on 16 vCPUs (AMD EPYC).", "Our DFT code, r²SCAN single point with band energies (10 atoms, 5×5×5 k-mesh, bands at 4 k-points): 10 s on 4 vCPUs (Intel Xeon).", "Our DFT code, r²SCAN DFPT Γ-point phonons, permittivity and Born charges with their ground state (10 atoms, 5×5×5 k-mesh, further k-points of its own for the field's response): 25 s on 16 vCPUs (AMD EPYC).", "pydefect, finite-size charge corrections, 31 runs: 2 to 5 s each on 4 vCPUs, summing to 81 s.", "Its runs, timed or not, include those on the perfect crystal, and any on an element, but not those behind its hull of competing phases."]}}